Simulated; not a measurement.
{"formula": "Sc8CN3S3", "space_group": "R-3m", "property": "plasma frequency and Fermi velocity", "method": {"name": "r²SCAN", "program": "The DFT code and BoltzTraP2 26.3.1", "known_error": "In our tests on 28 metals, its plasma frequencies missed the measured ones by 13% in the median and were mostly too high, most of all in the magnets Fe and FeSn, at 1.7 and 2.6 times the measured."}, "notes": ["BoltzTraP2 interpolated the bands from 111 irreducible k-points. The sums over the Fermi surface are at 300 K, without spin–orbit coupling. The plasma frequency is Drude's, unscreened. All electrons are taken to have one mean free path λ, which isn't calculated. Correlations that make electrons heavier are left out."], "values": {"plasma_frequency_eV": 3.2, "rms_fermi_velocity_1e5_m_per_s": 3.91, "resistivity_times_mean_free_path_1e-16_ohm_m2": 20.4, "lowest_plasma_frequency_eV": 2.38, "highest_plasma_frequency_eV": 3.54, "resistivity_times_mean_free_path_along_best_axis_1e-16_ohm_m2": 17.0, "resistivity_times_mean_free_path_along_worst_axis_1e-16_ohm_m2": 33.6}, "structure": {"cell": {"a": 6.708, "c": 17.375}, "sites": [["Sc", "6c", 0, 0, 0.2665], ["Sc", "18h", 0.1658, 0.8342, 0.597], ["C", "3a", 0, 0, 0], ["N", "9e", 0.5, 0, 0], ["S", "9d", 0.5, 0, 0.5]], "relaxed_in": "r²SCAN", "starting_structure": "a calculated one from the Alexandria database"}, "ground_state": {"method": "r²SCAN", "program": "dft", "energy_above_hull_meV_per_atom": 39, "magnetic_order": "none"}, "notes_on_the_results": {"notes": ["The plasma frequency is 3.54 eV in the ab plane and 2.38 along c, with a root mean square of 3.20. On their own k-mesh, these sums have 0.39 states per eV and atom at the Fermi level.", "The resistivity times λ is 17.0 × 10⁻¹⁶ Ω m² in the ab plane and 33.6 along c, with a harmonic mean of 20.4."]}, "run_times": {"this_property": ["r²SCAN single point with band energies, 3 runs (15 atoms, 6×6×6 k-mesh): from 8 s (bands at 44 k-points) to 24 s (bands at 320 k-points) on 16 vCPUs (AMD EPYC), summing to 42 s.", "BoltzTraP2, band interpolation and Boltzmann transport, 2 runs (15 atoms, 4 bands): 3 s (44 irreducible k-points) and 3 s (111 irreducible k-points) on 4 vCPUs (AMD EPYC).", "Together these used 12 vCPU-minutes."]}}